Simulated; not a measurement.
{"formula": "NbMnNi14", "space_group": "P4/mmm", "property": "magnetic ground state among collinear orders", "method": {"name": "r²SCAN", "program": "dft", "known_error": "On metals of V to Ni other than oxides and halides in our tests, it told rightly whether a magnet has a net moment or is an antiferromagnet in 82 of 96, made strong magnets' net moments 14% too large on average, and gave moments to 13 of 22 that have no magnetic order. Its competing phases and elements may have used any of our builds. Put on one zero, their energies agreed within 0.13 meV per atom in nine of ten, but about one magnetic run in fifty ended in another state."}, "notes": ["The moments are spins alone, and a site's is that within a sphere whose radius is about 0.4 of its atom's shortest bond.", "A label such as Ni1 counts that element's sites, in the structure's order.", "Moments that are too large can reverse the polarisation's sign, as they do in iron.", "In our tests r²SCAN made most magnetic metals' net moments too large, a few by over half. A weak moment can be several times too large, and even a large one may not be real."], "caution": "Some of these results are doubtful; see the notes after them.", "values": {"magnetic_order": "ferromagnetic", "kind_of_order_is_decided_in_this_method": true, "net_moment_μB_per_formula_unit": 11.06, "magnetisation_T": 0.73, "site_moments_μB": {"Nb": -0.2, "Mn": 3.65, "Ni1": 0.93, "Ni2": 0.76, "Ni3": 0.75, "Ni4": 0.34, "Ni5": 0.57}, "spin_polarisation_at_fermi_level_percent": -67, "list_of_orders": [{"order": "parallel spins", "energy_meV_per_magnetic_atom": 0}, {"order": "spins opposed in none of the Mn–Mn pairs at 5.01 Å and 1/6 at 7.08 Å", "energy_meV_per_magnetic_atom": 20}, {"order": "parallel spins on Mn with Ni1, Ni2, Ni3 and Ni5 opposed", "energy_meV_per_magnetic_atom": 26}, {"order": "spins opposed in half of the Mn–Mn pairs at 5.01 Å and 2/3 at 7.08 Å", "energy_meV_per_magnetic_atom": 34}, {"order": "spins opposed in all of the Mn–Mn pairs at 5.01 Å and none at 7.08 Å", "energy_meV_per_magnetic_atom": 52}]}, "structure": {"cell": {"a": 5.012, "c": 7.073}, "sites": [["Nb", "1a", 0, 0, 0], ["Mn", "1c", 0.5, 0.5, 0], ["Ni", "1b", 0, 0, 0.5], ["Ni", "1d", 0.5, 0.5, 0.5], ["Ni", "2e", 0, 0.5, 0.5], ["Ni", "2f", 0, 0.5, 0], ["Ni", "8r", 0.2516, 0.2516, 0.2583]], "relaxed_in": "r²SCAN", "starting_structure": "a calculated one from the Alexandria database"}, "ground_state": {"method": "r²SCAN", "program": "dft", "energy_above_hull_meV_per_atom": 45}, "notes_on_the_results": {"notes": ["By their coarse meshes of k-points, the list's energies can be several meV off.", "The polarisation is averaged over about 0.1 eV, and is negative since it favours the minority spin.", "This is the lowest state found from eight collinear starts. The list's distances and energies, per magnetic atom, are from rougher runs with fewer k-points, on the structure relaxed from parallel spins. With the two compared states relaxed and with the full k-points, the best other state (spins opposed in half of the pairs at 5.01 Å and 2/3 at 7.08 Å) lies 12.8 meV per magnetic atom higher. The list leaves out further states, from +39 up. The atoms that count as magnetic here are all of the Mn and 6/7 of the Ni."]}}